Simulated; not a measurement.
{"subject": "a clean grain boundary", "material": "Al (fcc)", "boundary": "Σ97 (940)[001] symmetric tilt boundary", "method": "Plane-wave PAW DFT in our DFT code, at 0 K, without vibrations or spin–orbit coupling. The cell is a periodic bicrystal of 156 atoms, with two equivalent boundaries about 16 Å apart. r²SCAN relaxed its atoms (to 0.01 eV/Å, from a shaken start in place of the program's test for saddles) and its third vector, with the other two held at r²SCAN's bulk lattice. The boundary's energy is the bicrystal's excess over the perfect crystal, on the same k-points in the plane. The work of separation is the energy to part one boundary into two faces in the same repeat, so it has no plastic work and no larger reconstruction. The faces are as the cut leaves them, and may keep part of the boundary. r²SCAN relaxed the faces on a coarser mesh, and their energy is on the bicrystal's. The values in PBEsol and RPBE are single points on r²SCAN's structures, scaled evenly to each method's own bulk volume. The bicrystal's mesh has 48 k-points, a Gaussian smearing of 0.15 eV is extrapolated to none, and the smooth cutoff's middle is 450 eV in r²SCAN, 450 eV in PBEsol and 450 eV in RPBE. The search for lower electronic states was on for these energies.", "search": "Potentials only proposed the structures. 1,257 trials, many with annealing, varied the grains' slide and the boundary's number of atoms, in one coincidence cell alone. Most ran on the learned potential NEP89, and the learned potential PET-MAD ranked the best. The first two searches, which were independent, ended on the same energy. r²SCAN relaxed 5 candidates, and this is the lowest that ended soundly, or the simplest within 0.003 J/m² plus 0.7% of it. The cut is the weakest that the potential found among 102 flat and wavy ones.", "lab_check": "This sort missed its lab check, of clean boundaries in metals. The median of three of our higher-energy boundaries stood for a polycrystal. The energies were measured hot, and ours are at 0 K. Works of separation are unchecked.", "our_tests": "These are of samples from all our crystals. Of 62 boundaries searched again, about three times as long and from other seeds, 4 fell by 3 to 5% in energy and no other by over 1%. In 30, grains 1.7 times as thick changed the energy by 1.3% on average (at most 6.5%), and the excess volume by 0.03 Å (10% of its mean). Relaxing 13 again, with no symmetry and the program's own tolerances and test for saddles, left 12 within 0.5%, while one grain of the other transformed. On six, VASP's r²SCAN was within 3% of our DFT code's in the work of separation, and in the energy within 4%, or 0.003 J/m² for a twin of 0.02.", "geometry": {"relation": "The upper grain is the lower one turned by 180° about the boundary's normal.", "disorientation_deg": 42.1, "lower_grain's_directions": {"x": "[001]", "y": "[4-90]"}, "r²SCAN_lattice_constants_A": [3.995, 3.995, 3.995], "in_series": ["symmetric tilt about [001], at 47.9° (the tilt angle, which is 0° on (100))"]}, "boundary_energy_J_m2": {"r²SCAN": 0.704, "PBEsol": 0.603, "RPBE": 0.528}, "work_of_separation_J_m2": {"r²SCAN": 1.64, "PBEsol": 1.8, "RPBE": 1.36}, "agreement": "The methods agree on the sign of the boundary's energy, and span 25% of r²SCAN's value. The methods agree on the sign of the work of separation, and span 27% of r²SCAN's value.", "r²SCAN_plain_faces": {"about": "r²SCAN relaxed the perfect crystal's slab, 14 Å thick or more and in its smallest repeat, at the flat cut on this plane that the potential found weakest. Where the grains' planes differ, it's the mean of their two slabs. The work to those faces is the work of that cleaving less the boundary's energy.", "work_of_cleaving_the_perfect_crystal_J_m2": 2.31, "work_of_separation_to_those_faces_J_m2": 1.61}, "r²SCAN_form": {"about": "A bond joins atoms within 3.41 Å. An atom is disturbed if its nearest shells, of twelve or more atoms, lie, as a root mean square, over a tenth of the shortest bond from their places in either grain. A hole's radius is the distance from its middle to the nearest nucleus. Counts are for one boundary.", "excess_volume_A3_per_A2": 0.54, "repeat_in_coincidence_cells": 1, "repeat's_area_A2": 78.6, "the_boundary's_plane_is": "a mirror", "disturbed_atoms_per_nm2": 29.3, "net_bonds_missing_per_nm2": 15.3, "bonds_cut_in_separation_per_nm2": 40.7, "shortest_distances_A": {"bicrystal": {"Al–Al": 2.5}, "bulk": {"Al–Al": 2.82}}, "roomiest_hole's_radius_A": {"bicrystal": 2.38, "bulk": 2.0}}, "r²SCAN_sites": {"about": "The 12 most disturbed of the boundary's unlike sites, and then the bulk's.", "columns": ["element", "height_over_the_boundary_A", "in_each_repeat", "bonds", "shortest_bond_A", "mean_bond_A", "voronoi_volume_A3"], "rows": [["Al", 0.0, 1, 10, 2.72, 2.77, 16.2], ["Al", 0.0, 1, 12, 2.93, 3.0, 19.9], ["Al", 0.0, 1, 12, 2.92, 2.97, 19.2], ["Al", 0.0, 1, 12, 2.9, 2.94, 18.7], ["Al", 0.0, 1, 14, 2.86, 3.11, 20.3], ["Al", 1.25, 2, 10, 2.5, 2.75, 16.1], ["Al", 1.26, 2, 10, 2.53, 2.79, 16.8], ["Al", 1.32, 2, 10, 2.65, 2.84, 17.8], ["Al", 1.28, 2, 10, 2.56, 2.81, 17.2], ["Al", 1.77, 2, 11, 2.74, 2.84, 17.1], ["Al", 2.05, 2, 11, 2.75, 2.87, 17.8], ["Al", 1.97, 2, 11, 2.75, 2.85, 17.5], ["Al", "bulk", null, 12, 2.82, 2.82, 15.9]]}, "r²SCAN_other_forms": [{"repeat_in_coincidence_cells": 1, "boundary_energy_J_m2": 0.7, "excess_volume_A3_per_A2": 0.54}, {"repeat_in_coincidence_cells": 1, "boundary_energy_J_m2": 0.711, "excess_volume_A3_per_A2": 0.56}], "r²SCAN_structure": {"about": "The relaxed bicrystal, in Cartesian Å. One boundary lies at z = 16.36, and the other at about 0.", "cell": [[3.995, 0.0, 0.0], [-1.997, 19.671, 0.0], [0.0, 0.0, 32.711]], "atoms": ["Al 1.00 4.13 0.00", "Al 3.00 8.43 0.00", "Al 1.00 12.89 0.00", "Al -1.00 17.39 0.00", "Al 3.00 2.08 0.00", "Al 1.00 6.64 1.25", "Al -1.00 11.06 1.26", "Al 1.00 15.54 1.28", "Al 1.00 0.33 1.32", "Al 3.00 4.74 1.77", "Al 1.00 9.26 1.93", "Al -1.00 13.72 1.97", "Al 1.00 18.18 2.05", "Al 1.00 2.88 2.42", "Al 3.00 7.43 2.84", "Al 1.00 11.92 2.89", "Al -1.00 16.38 2.96", "Al 3.00 1.11 3.14", "Al 1.00 5.52 3.67", "Al -1.00 10.05 3.80", "Al 1.00 14.54 3.86", "Al -1.00 18.97 3.99", "Al 3.00 3.69 4.33", "Al 1.00 8.22 4.61", "Al -1.00 12.73 4.69", "Al 1.00 17.19 4.82", "Al 1.00 1.90 5.10", "Al 3.00 6.36 5.43", "Al 1.00 10.89 5.55", "Al -1.00 15.37 5.66", "Al 3.00 0.11 5.88", "Al 1.00 4.51 6.22", "Al 3.00 9.02 6.40", "Al 1.00 13.54 6.50", "Al -1.00 17.98 6.69", "Al 3.00 2.70 6.99", "Al 1.00 7.17 7.23", "Al -1.00 11.69 7.34", "Al 1.00 16.17 7.50", "Al 1.00 0.90 7.78", "Al 3.00 5.32 8.04", "Al 1.00 9.84 8.18", "Al -1.00 14.35 8.32", "Al 1.00 18.78 8.58", "Al 1.00 3.50 8.86", "Al 3.00 7.98 9.02", "Al 1.00 12.50 9.13", "Al -1.00 16.97 9.37", "Al 3.00 1.69 9.66", "Al 1.00 6.13 9.85", "Al -1.00 10.65 9.96", "Al 1.00 15.16 10.13", "Al -1.00 19.56 10.47", "Al 3.00 4.30 10.70", "Al 1.00 8.78 10.81", "Al -1.00 13.31 10.93", "Al 1.00 17.77 11.26", "Al 1.00 2.49 11.54", "Al 3.00 6.94 11.67", "Al 1.00 11.45 11.75", "Al -1.00 15.98 12.03", "Al 3.00 0.70 12.36", "Al 1.00 5.13 12.50", "Al 3.00 9.62 12.55", "Al 1.00 14.15 12.68", "Al -1.00 18.57 13.21", "Al 3.00 3.29 13.39", "Al 1.00 7.75 13.46", "Al -1.00 12.24 13.51", "Al 1.00 16.79 13.94", "Al 1.00 1.49 14.30", "Al 3.00 5.96 14.39", "Al 1.00 10.41 14.42", "Al -1.00 14.93 14.59", "Al 1.00 19.34 15.03", "Al 1.00 4.13 15.08", "Al 3.00 8.61 15.09", "Al 1.00 13.03 15.11", "Al 1.00 15.54 16.36", "Al -1.00 11.25 16.36", "Al 1.00 6.78 16.36", "Al 3.00 2.28 16.36", "Al -1.00 17.59 16.36", "Al 1.00 13.03 17.60", "Al 3.00 8.61 17.62", "Al 1.00 4.13 17.63", "Al 1.00 19.34 17.68", "Al -1.00 14.93 18.12", "Al 1.00 10.41 18.29", "Al 3.00 5.96 18.32", "Al 1.00 1.49 18.41", "Al 1.00 16.79 18.77", "Al -1.00 12.24 19.20", "Al 1.00 7.75 19.25", "Al 3.00 3.29 19.32", "Al -1.00 18.57 19.50", "Al 1.00 14.15 20.03", "Al 3.00 9.62 20.16", "Al 1.00 5.13 20.22", "Al 3.00 0.70 20.35", "Al -1.00 15.98 20.68", "Al 1.00 11.45 20.96", "Al 3.00 6.94 21.04", "Al 1.00 2.49 21.17", "Al 1.00 17.77 21.45", "Al -1.00 13.31 21.78", "Al 1.00 8.78 21.90", "Al 3.00 4.30 22.02", "Al -1.00 19.56 22.24", "Al 1.00 15.16 22.58", "Al -1.00 10.65 22.75", "Al 1.00 6.13 22.86", "Al 3.00 1.69 23.05", "Al -1.00 16.97 23.34", "Al 1.00 12.50 23.58", "Al 3.00 7.98 23.69", "Al 1.00 3.50 23.85", "Al 1.00 18.78 24.13", "Al -1.00 14.35 24.39", "Al 1.00 9.84 24.53", "Al 3.00 5.32 24.67", "Al 1.00 0.90 24.93", "Al 1.00 16.17 25.21", "Al -1.00 11.69 25.37", "Al 1.00 7.17 25.48", "Al 3.00 2.70 25.72", "Al -1.00 17.98 26.02", "Al 1.00 13.54 26.21", "Al 3.00 9.02 26.31", "Al 1.00 4.51 26.49", "Al 3.00 0.11 26.83", "Al -1.00 15.37 27.05", "Al 1.00 10.89 27.16", "Al 3.00 6.36 27.28", "Al 1.00 1.90 27.61", "Al 1.00 17.19 27.89", "Al -1.00 12.73 28.02", "Al 1.00 8.22 28.10", "Al 3.00 3.69 28.38", "Al -1.00 18.97 28.72", "Al 1.00 14.54 28.85", "Al -1.00 10.05 28.91", "Al 1.00 5.52 29.04", "Al 3.00 1.11 29.57", "Al -1.00 16.38 29.75", "Al 1.00 11.92 29.82", "Al 3.00 7.43 29.87", "Al 1.00 2.88 30.29", "Al 1.00 18.18 30.66", "Al -1.00 13.72 30.74", "Al 1.00 9.26 30.78", "Al 3.00 4.74 30.94", "Al 1.00 0.33 31.39", "Al 1.00 15.54 31.43", "Al -1.00 11.06 31.45", "Al 1.00 6.64 31.46"]}, "run_times": ["search for the boundary's low forms, on the learned potential NEP89 (in LAMMPS) and the learned potential PET-MAD, 2 runs: 526 to 571 s each on 16 vCPUs (AMD EPYC).", "r²SCAN relaxation of the bulk, in our DFT code (1 atoms): 8 s on 16 vCPUs (AMD EPYC).", "r²SCAN relaxation of one form of the boundary, with single points of it and of the perfect crystal, in our DFT code, 5 runs (156 to 158 atoms): 116 to 273 s each on 32 vCPUs (AMD EPYC, Intel Xeon).", "r²SCAN single points of the bicrystal and the perfect crystal, in our DFT code, 3 runs (81 to 156 atoms): 300 to 967 s each on 32 vCPUs (AMD EPYC, Intel Xeon).", "search for the weakest cut, on the learned potential PET-MAD (156 atoms): 90 s on 16 vCPUs (Intel Xeon).", "r²SCAN relaxation and single point of the cleaved cell, in our DFT code (156 atoms): 523 s on 32 vCPUs (Intel Xeon).", "PBEsol relaxation of the bulk, in our DFT code (1 atoms): 8 s on 16 vCPUs (AMD EPYC).", "PBEsol single points of the bicrystal and the perfect crystal, in our DFT code (81 atoms): 286 s on 32 vCPUs (Intel Xeon).", "PBEsol single point of the cleaved cell, in our DFT code (156 atoms): 409 s on 32 vCPUs (AMD EPYC 9755).", "RPBE relaxation of the bulk, in our DFT code (1 atoms): 9 s on 16 vCPUs (AMD EPYC).", "RPBE single points of the bicrystal and the perfect crystal, in our DFT code (81 atoms): 168 s on 32 vCPUs (AMD EPYC).", "RPBE single point of the cleaved cell, in our DFT code (156 atoms): 485 s on 32 vCPUs (Intel Xeon).", "search for the perfect crystal's weakest flat cut, on the learned potential PET-MAD (70 atoms): 29 s on 8 vCPUs (AMD EPYC).", "r²SCAN relaxation and single point of the cleaved cell, in our DFT code (70 atoms): 137 s on 16 vCPUs (AMD EPYC)."]}